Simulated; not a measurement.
{"formula": "C18H13Br", "space_group": "P-1", "property": "band gap under pressure", "method": {"name": "r²SCAN+rVV10, from cells of slightly less and more volume with the shape and atoms relaxed, at 0 K", "program": "dft", "known_error": "In our tests of r²SCAN on nine mostly stiff crystals without moments, the gap's dE/d ln V was on average 1.0 eV from the measured one and its dE/dP 7 meV per GPa, though a soft crystal's error per GPa can be many times that."}, "notes": ["Its molecules, chains or layers are only weakly bound to one another, so the modulus, and any slope per GPa, is rough.", "The remaining notes are on the crystal's structure and ground state.", "In a crystal of molecules, the gap in r²SCAN+rVV10 was typically 35 to 45% narrower than by G₀W₀ in our tests."], "values": {"gap_slope_with_pressure_meV_per_GPa": -160, "gap_slope_with_log_volume_eV": 1.73, "least_direct_gap_slope_with_log_volume_eV": 1.48, "hydrostatic_bulk_modulus_GPa": 10.8}, "structure": {"cell": {"a": 6.967, "b": 9.59, "c": 10.211, "alpha": 83.56, "beta": 80.14, "gamma": 77.77}, "sites": [["C", "2i", 0.0101, 0.1771, 0.4424], ["C", "2i", 0.0501, 0.8361, 0.6779], ["C", "2i", 0.0756, 0.7049, 0.4851], ["C", "2i", 0.1953, 0.7295, 0.7286], ["C", "2i", 0.2134, 0.1135, 0.8608], ["C", "2i", 0.2238, 0.6005, 0.5328], ["C", "2i", 0.2275, 0.6071, 0.9502], ["C", "2i", 0.2427, 0.2353, 0.7789], ["C", "2i", 0.2418, 0.7303, 0.8646], ["C", "2i", 0.258, 0.6023, 0.0811], ["C", "2i", 0.2824, 0.6124, 0.6538], ["C", "2i", 0.2898, 0.8484, 0.9132], ["C", "2i", 0.3022, 0.718, 0.1313], ["C", "2i", 0.3202, 0.9786, 0.8265], ["C", "2i", 0.3181, 0.84, 0.0463], ["C", "2i", 0.3828, 0.2244, 0.664], ["C", "2i", 0.4616, 0.9688, 0.711], ["C", "2i", 0.4945, 0.0913, 0.6314], ["H", "2i", 0.0198, 0.0726, 0.2651], ["H", "2i", 0.026, 0.6942, 0.3924], ["H", "2i", 0.1254, 0.0955, 0.4798], ["H", "2i", 0.1042, 0.1224, 0.9505], ["H", "2i", 0.1549, 0.339, 0.8042], ["H", "2i", 0.1877, 0.5167, 0.9143], ["H", "2i", 0.291, 0.509, 0.4757], ["H", "2i", 0.3247, 0.7143, 0.2339], ["H", "2i", 0.3577, 0.93, 0.0837], ["H", "2i", 0.407, 0.3188, 0.5999], ["H", "2i", 0.3959, 0.5302, 0.6926], ["H", "2i", 0.3939, 0.916, 0.457], ["H", "2i", 0.4533, 0.1354, 0.3152], ["Br", "2i", 0.228, 0.4345, 0.1947]], "relaxed_in": "r²SCAN+rVV10", "starting_structure": "a measured one from the Crystallography Open Database"}, "ground_state": {"method": "r²SCAN+rVV10", "program": "dft", "energy_above_hull_meV_per_atom": 161, "band_gap_eV": 3.42, "magnetic_order": "none"}, "notes_on_the_results": {"notes": ["With 2% less and more volume (steps of 0.02 in ln V), and the shape and atoms relaxed, the pressure changes by +0.23 and −0.20 GPa, which is a bulk modulus of 10.8 GPa. Each 1% of volume changes a by 0.37%, b by 0.26% and c by 0.32%, and the angles too.", "The r²SCAN+rVV10 gap changes by −35 meV when squeezed and by +34 meV when stretched, so dE/d ln V is 1.73 eV and dE/dP is −160.4 meV per GPa.", "The least direct gap changes by −30 meV when squeezed and by +29 meV when stretched, so its dE/d ln V is 1.48 eV and its dE/dP is −137.2 meV per GPa.", "The remaining notes are on the crystal's structure and ground state.", "Its volume ends 8% smaller than in the measured structure from which it began. The calculation leaves out thermal and zero-point expansion."]}, "run_times": {"this_property": ["r²SCAN+rVV10 relaxation in a fixed cell, 11 runs (64 atoms, 60 k-points): from 30 s (1 step) to 2.5 min (8 steps) on 16 vCPUs (Intel Xeon), summing to 14 min.", "r²SCAN+rVV10 single point with band energies, 3 runs (64 atoms, 18 k-points): from 21 s to 26 s (both of those: bands at 38 k-points) on 16 vCPUs (Intel Xeon), summing to 71 s.", "Together these used 4.1 vCPU-hours."]}}